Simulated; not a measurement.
{"step": "CH3C(CH2)CH2* → CH3C(CH)CH2* + H*", "face": "ε-TaN(10-11)", "about": "Part of a network of reactions for the thermal atomic layer deposition of TaN on itself. The slab was cut from the crystal at rev-vdW-DF2's lattice (a = 5.210, c = 2.913 Å), and is 9.2 Å thick, with its lowest 58% of atoms held and N outermost. In rev-vdW-DF2 it had the lowest surface energy of 12 endings with the film's own formula, of 4 low-index faces that aren't polar, each in its smallest cell. In rev-vdW-DF2's tests of this slab with Cl, CO and an adatom, a finer k-mesh than the energies' moved an energy of adsorption by up to 0.02 eV (0.7%), a wider cell (where the site was the same) by 0.006 eV (0.3%), and more held layers by 0.03 eV (1.1%), where the percentages are of those energies' mean size. Vibrations are taken on a rigid slab, so by the reduced mass the stretch of a bond to one of its N, other than H's, can be a quarter or more too low. The film is taken to be this form of the crystal, though it may grow in another, or be amorphous.", "method": "Plane-wave PAW DFT in our DFT code. rev-vdW-DF2 made the structures and vibrations, from starts that learned potentials proposed, and r²SCAN+rVV10, optB88-vdW and RPBE are single points on those structures. optB88-vdW is close kin to rev-vdW-DF2, so their agreement shows little, and RPBE has no dispersion, so it binds large fragments too weakly. A star marks what is adsorbed. Each fragment is alone in its cell on a clean face, where a film that grows is crowded and rough. Energies are electronic, with no zero-point energy unless they say so. The slab is Ta48N48, with its lowest 56 atoms held, in a cell of 1.12 nm² by 25 Å, with a dipole correction. Its k-mesh is 2×2 shifted for structures and 3×3 shifted for energies, which are extrapolated from a Gaussian smearing of 0.2 eV. Each energy had a search for lower electronic states. rev-vdW-DF2's also tested for a magnet, and the other methods have spin only where it found one. Wavenumbers are with the slab held still, so by the reduced mass the stretch of a bond to one of its atoms is too low, by up to about half where that atom is much the lighter. Reactants and products are each at their lowest found, and apart, from runs that aren't among those timed here. Atoms count as bonded within 1.22 times the sum of their covalent radii plus 0.1 Å, and hollows of different stacking aren't told apart.", "search": "The learned potential PET-MAD began 18 scans and 40 guesses with the bonds half made, and refined the lowest, which it also tried at 24 other places. Another learned potential climbed from 32 copies of the lowest tops. DFT tried 3 of the lowest paths, and a lower one may exist. Moves between sites and conformers are taken to be faster than the step. One calculator jumped between all these structures, which is the likely cause of any warning on its trajectory's energy.", "known_errors": ["Against 15 barriers of small molecules on Ru, Rh, Ir and NiAl, derived from measurements (three are those of functionals that match molecular beams, one of them RPBE), the mean absolute error was 0.41 eV (46% of the mean size) in rev-vdW-DF2, 0.50 (55%) in r²SCAN+rVV10, 0.35 (39%) in optB88-vdW and 0.16 (18%) in RPBE. On average rev-vdW-DF2 put the 7 from the gas 0.56 eV (77%) too low, the 5 splittings on the surface 0.29 eV (31%) too low and the 3 recombinations 0.28 eV (22%) too high. In rev-vdW-DF2, 29 differences between them of over 0.2 eV (0.87 on average) were 58% off, and 86% had the right sign. So rev-vdW-DF2 missed our pass mark (0.2 eV and 25%, with differences under 50% off and 85% right in sign). RPBE met it. Trends between faces are barely tested. No measured case had a halogen, a precursor or a large ligand, or was on Mo or a silicide.", "A random 162 steps were searched again on PET-MAD alone, about three times as hard and from another seed. In rev-vdW-DF2 its top was over 0.1 eV lower (about 14% of a typical barrier) in 24, and that much higher in 11. Only 10 of the lower ones were converged saddles that lead to the products, and those were at most 0.5 eV lower.", "As a test of the program alone, VASP made r²SCAN+rVV10 single points on the same structures for 1099 steps of smaller fragments without spin. Its barriers differed from our DFT code's by a mean 0.004 eV (0.6% of their mean size), and by at most 0.03."], "outcome": "The top is a saddle that was converged on DFT's forces, with a negative curvature along its mode. DFT relaxations from its two sides gave the structures before and after it. Those could stop at 0.05 eV/Å, so either may be a shelf and no true minimum.", "top_above_the_reactants_eV": {"rev-vdW-DF2": 0.83, "r²SCAN+rVV10": 0.86, "optB88-vdW": 0.83, "RPBE": 0.71, "range": "0.15 eV, 19% of their mean size (0.03 eV without RPBE)"}, "reaction_energy_eV": {"rev-vdW-DF2": -0.69, "r²SCAN+rVV10": -0.82, "optB88-vdW": -0.7, "RPBE": -0.6, "range": "0.22 eV, 31% of their mean size (0.13 eV without RPBE)", "signs": "agree"}, "rates": {"about": "By transition-state theory, at kT/h over the highest in free energy of the top and the two sides, with no tunnelling, diffusion or count of equivalent paths. Where two fragments meet, a constant is per site, and is to be multiplied by both coverages. The adsorbate's atoms vibrate harmonically on a rigid slab, with imaginary modes and those under 50 cm⁻¹ raised to that, which understates the entropy of what is loosely bound.", "°C": [200, 300, 400], "forward": {"rev-vdW-DF2_zero_point_change_to_the_top_eV": -0.13, "rev-vdW-DF2_prefactor_over_the_top_at_300_°C_per_s": "5.7e+13", "log10_rate_constant_per_s": {"rev-vdW-DF2": [6.2, 7.6, 8.6], "r²SCAN+rVV10": [5.9, 7.4, 8.4], "optB88-vdW": [6.2, 7.6, 8.6], "RPBE": [7.4, 8.6, 9.5], "range": [1.5, 1.2, 1.1], "range_without_RPBE": [0.3, 0.2, 0.2]}}, "backward": {"rev-vdW-DF2_zero_point_change_to_the_top_eV": -0.01, "rev-vdW-DF2_prefactor_over_the_top_at_300_°C_per_s": "4.5e+13", "log10_rate_constant_per_s": {"rev-vdW-DF2": [-2.5, 0.4, 2.4], "r²SCAN+rVV10": [-4.1, -1.0, 1.3], "optB88-vdW": [-2.6, 0.3, 2.4], "RPBE": [-0.3, 2.2, 3.9], "range": [3.8, 3.2, 2.6], "range_without_RPBE": [1.6, 1.4, 1.1]}}}, "in_rev-vdW-DF2": {"apart": {"CH3C(CH2)CH2*": "C to 2 Ta (×2); C to 1 Ta (×2); H to 1 Ta", "CH3C(CH)CH2*": "C to 3 Ta; H to 1 Ta; C to 2 Ta; C to 1 Ta", "H*": "H to 2 Ta"}, "along_the_path": {"before": {"eV_against_the_top_on_the_structures_mesh": -0.73, "parting_C5–H6_Å": 1.1, "bonded": "C to 1 Ta (×2); C to 2 Ta"}, "top": {"eV_against_the_top_on_the_structures_mesh": 0.0, "parting_C5–H6_Å": 1.57, "bonded": "C to 1 Ta (×2); C to 2 Ta; H to 1 Ta"}, "after": {"eV_against_the_top_on_the_structures_mesh": -0.57, "parting_C5–H6_Å": 2.44, "bonded": "C to 1 Ta (×2); C to 2 Ta; H to 3 Ta"}}, "at_the_top": {"bonds_to_the_slab_Å": {"C1–Ta(s)": [2.27], "C4–Ta(s)": [2.46], "C5–Ta(s)": [2.28, 2.34], "H6–Ta(s)": [1.99]}, "own_bonds_Å": {"C1–C4": 1.42, "C4–C5": 1.41, "C4–C8": 1.51}, "bader_charge_e": -0.98, "bader_charges_e": {"C1": -0.33, "C4": -0.04, "C5": -0.57, "C8": 0.03}, "work_function_eV": {"clean": 4.28, "with_it": 3.92}, "d_band_centre_of_the_bonded_atoms_when_clean_eV": 0.93, "largest_move_of_a_slab_atom_Å": 0.15, "wavenumbers_cm-1": "1123i 92 102 128 162 231 335 347 431 525 564 601 804 831 870 951 987 1016 1039 1137 1272 1310 1349 1382 1423 1426 1459 2921 2939 2991 2995 3027 3071", "structure_Å": "C1 0.00 0.00 1.58; H2 -0.81 -0.65 1.20; H3 -0.38 0.79 2.23; C4 1.27 -0.57 1.84; C5 1.90 -1.38 0.88; H6 0.93 -2.48 0.32; H7 2.91 -1.67 1.19; C8 2.08 -0.04 3.00; H9 3.09 -0.46 3.03; H10 1.57 -0.27 3.95; H11 2.17 1.06 2.93; Ta(s) 1.03 0.36 -0.42; Ta(s) 2.24 -2.31 -1.18"}}, "run_times": ["a search for a fragment's poses with the learned potential PET-MAD (107 atoms): 478 s on 16 vCPUs (AMD EPYC).", "a search for a step's saddles with the learned potential PET-MAD (107 atoms): 883 s on 16 vCPUs (Intel Xeon).", "rev-vdW-DF2 search for a saddle and its ends in our DFT code, with the learned potential PET-MAD choosing the steps, 2 runs (107 atoms): 731 to 1,023 s each on 16 vCPUs (Intel Xeon).", "rev-vdW-DF2 relaxation of a slab in our DFT code (96 atoms): 72 s on 16 vCPUs (AMD EPYC).", "rev-vdW-DF2 single point on a slab in our DFT code, with a search for lower electronic states, 3 runs (96 to 107 atoms): 51 to 1,028 s each on 16 vCPUs (AMD EPYC, Intel Xeon).", "r²SCAN+rVV10 single point on a slab in our DFT code, with a search for lower electronic states, 2 runs (96 to 107 atoms): 240 to 514 s each on 16 vCPUs (AMD EPYC, Intel Xeon).", "optB88-vdW single point on a slab in our DFT code, with a search for lower electronic states, 2 runs (96 to 107 atoms): 78 to 861 s each on 16 vCPUs (AMD EPYC, Intel Xeon).", "RPBE single point on a slab in our DFT code, with a search for lower electronic states, 2 runs (96 to 107 atoms): 65 to 153 s each on 16 vCPUs (AMD EPYC, Intel Xeon).", "searches for saddles and their ends with a learned potential, and not DFT (107 atoms): 28 s on one shared H100.", "rev-vdW-DF2 force constants of an adsorbate by finite differences in our DFT code, 2 runs (107 atoms): 1,737 to 1,966 s each on 16 vCPUs (Intel Xeon)."]}